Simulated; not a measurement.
{"formula": "AgCuHgSiS4", "space_group": "I-4", "property": "self-trapping of a carrier as a small polaron", "of": {"carrier": "electron"}, "method": {"name": "r²SCAN supercell at one k-point, searched from several distortions in PBEsol, with the carrier's self-interaction avoided by taking its energy from an orbital of the distorted, neutral cell and its forces from a run with a twentieth of it", "program": "VASP 6.6.1, with our DFT code for the permittivities", "known_error": "In 34 cases in oxides and halides, of which only three were free holes, it agreed with measurement on whether a carrier traps itself."}, "notes": ["A starting distortion around a single atom was calculated for Hg, and for no other element.", "Only a few of the crystal's bonds and sites were distorted, so a trap elsewhere isn't ruled out.", "The values leave out spin–orbit coupling.", "The remaining notes are on the crystal's structure and ground state.", "r²SCAN puts Cu's and Ag's filled d levels too high, so such a compound's gap is typically 0.6 to 1.1 eV too narrow, and can close."], "values": {"trapping_energy_eV": 0.0}, "structure": {"cell": {"a": 5.574, "c": 10.657}, "sites": [["Ag", "2a", 0, 0, 0], ["Cu", "2b", 0, 0, 0.5], ["Hg", "2c", 0, 0.5, 0.25], ["Si", "2d", 0, 0.5, 0.75], ["S", "8g", 0.197, 0.2662, 0.6277]], "relaxed_in": "r²SCAN", "starting_structure": "a calculated one from the Open Quantum Materials Database"}, "ground_state": {"method": "r²SCAN", "program": "our DFT code", "energy_above_hull_meV_per_atom": 7, "magnetic_order": "none"}, "notes_on_the_results": {"notes": ["The supercell has 48 atoms, and its images lie 10.3 Å apart. In that cell, at one mean-value k-point, away from Γ, VASP relaxed one starting distortion with PBEsol, in which it never bound the electron, and then that one with r²SCAN. In r²SCAN, at that k-point, the undistorted cell's lowest empty orbital is 54% on Hg, 36% on S and 7% on Si, counting only what lies within spheres about the atoms, which would miss much of it if it is s-like.", "No self-trapped electron was found. From the likeliest starting structure it spread too far to count as localised in both functionals, even when the forces that it exerts on the atoms were artificially increased. So the trapping energy is given as 0. A large polaron, wider than the cell, isn't ruled out."]}, "run_times": {"this_property": ["Our DFT code, r²SCAN single point (8 atoms, 4×4×4 k-mesh): 6 s on 4 vCPUs (AMD EPYC).", "Our DFT code, r²SCAN DFPT Γ-point phonons, permittivity and Born charges with their ground state (8 atoms, 245 k-points, 980-point k-mesh for the density and further k-points of its own for the field's response): 62 s on 16 vCPUs (AMD EPYC)."]}}